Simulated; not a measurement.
{"formula": "AgScSe2", "space_group": "P-42_1m", "property": "relaxed structure and formation energy", "method": {"name": "r²SCAN", "program": "dft", "known_error": "On compounds other than oxides and halides in our tests, it missed measured formation enthalpies by 0.06 eV per atom and volumes by 1.6% on average. Its competing phases and elements may have used any of our builds. Put on one zero, their energies agreed within 0.13 meV per atom in nine of ten, but about one magnetic run in fifty ended in another state."}, "notes": ["A learned potential took the relaxation's first steps, and DFT finished it. No distortion of lower symmetry was looked for, except any that an order of spins or orbitals brings, so the crystal may be unstable against one.", "The hull is built from a list of measured and predicted phases of these elements, in the same method. Most of those were relaxed by a learned potential and then loosely by DFT, which in a few left the potential's cell as it was.", "In our tests the cohesive energies of 22 transition metals missed by 0.4 eV per atom on average, and a compound carries its elements' errors in proportion.", "The formation energy is relative to fcc Ag, hcp Sc (ferromagnetic in r²SCAN, unlike the real metal; the moments lower that metal by about 40 meV per Sc atom) and trigonal Se.", "r²SCAN puts Cu's and Ag's filled d levels too high, so such a compound's gap is typically 0.6 to 1.1 eV too narrow, and can close."], "structure": {"cell": {"a": 6.585, "c": 4.045}, "sites": [["Ag", "2a", 0, 0, 0], ["Sc", "2c", 0, 0.5, 0.2048], ["Se", "4e", 0.1983, 0.6983, 0.713]], "relaxed_in": "r²SCAN", "before_relaxation": {"source": "a calculated one from the Alexandria database", "space_group": "P-42_1m", "cell": {"a": 6.568, "c": 4.108}, "sites": [["Ag", "2a", 0, 0, 0], ["Sc", "2c", 0, 0.5, 0.1933], ["Se", "4e", 0.1991, 0.6991, 0.7065]]}}, "values": {"formation_energy_eV_per_atom": -1.246, "energy_above_hull_meV_per_atom": 35, "cohesive_energy_eV_per_atom": 4.23, "band_gap_eV": 0.8, "gap_is_direct": true, "least_direct_gap_eV": 0.8, "density_g_per_cm3": 5.88, "volume_Å3_per_atom": 21.92, "magnetic_order": "none", "dimensions_of_bonding": 3, "is_polar": false, "nearest_neighbours_Å": {"Ag–Se": 2.65, "Sc–Se": 2.71}, "neighbours": {"Ag": "4 Se at 2.65 Å and 4 Sc at 3.40 Å", "Sc": "6 Se (2 at 2.71, 2 at 2.76 and 2 at 2.83 Å) and 4 Ag at 3.40 Å [ScSe₆ octahedron, angles 84 to 95°]", "Se": "2 Ag at 2.65 Å and 3 Sc (1 at 2.71, 1 at 2.76 and 1 at 2.83 Å)"}, "lowest_mixture_of_other_formulas": [{"formula": "Sc2Se3", "space_group": "Fddd", "share_of_atoms": 0.625, "formation_energy_eV_per_atom": -1.97, "structure_is_from": "the Materials Project"}, {"formula": "Ag2Se", "space_group": "P2_12_12_1", "share_of_atoms": 0.375, "formation_energy_eV_per_atom": -0.132, "structure_is_from": "the Materials Project"}], "energy_above_that_mixture_meV_per_atom": 35}, "measured": ["Measured on AgScSe2 (orthorhombic, AgErSe2 type, P212121): density 5.33 g/cm³ (X-ray density)."], "notes_on_the_results": {"notes": ["Through its 4 Se, Ag shares edges with 4 Sc, and corners with 4 Ag (Ag–Se–Ag 123°) and 4 Sc. Through its 6 Se, Sc shares edges with 4 Ag and 2 Sc, and corners with 4 Ag and 8 Sc (Sc–Se–Sc 126 to 139°).", "Another structure of this formula, one from the Materials Project in space group P-3m1, lies 35 meV per atom below the crystal. That structure has a formation energy of −1.281 eV per atom and 21.8 Å³ per atom, and is listed with 4 atoms in its primitive cell. On its own mesh of k-points, that structure's gap is 1.1 eV in r²SCAN. The Materials Project or the COD lists a sample in that space group.", "No moments survive from a start with parallel spins.", "The band gap is direct, at Γ."]}, "run_times": {"relaxation_and_ground_state": ["The learned potential PET-MAD, first guess at the structure, which DFT may not use (8 atoms): 13 s on 4 vCPUs (AMD EPYC).", "r²SCAN single point, 3 runs (8 atoms): from 14 s (48 k-points, spin-polarised) to 20 s (256 k-points) on 4 vCPUs (Intel Xeon), summing to 51 s.", "r²SCAN relaxation (8 atoms, 175 k-points, 5 steps): 21 s on 4 vCPUs (Intel Xeon).", "r²SCAN single point with band energies, 3 runs (8 atoms, 128 k-points): from 13 s (bands at 3 k-points) to 32 s (bands at 88 k-points) on 4 vCPUs (Intel Xeon), summing to 58 s.", "Together these used 9.5 vCPU-minutes."]}}